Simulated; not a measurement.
{"formula": "Co3Al2Si3O12", "space_group": "Ia-3d", "property": "relaxed structure and ground state", "method": {"name": "BEEF-vdW", "program": "VASP 6.6.1", "in_general": "The crystal is relaxed with density functional theory in VASP, a plane-wave PAW code, using BEEF-vdW, a nonlocal van der Waals functional that was trained on molecules, solids and surfaces, with spin. DFT starts from a learned potential's guess (PET-MAD or PET-OMat) where that lies near the starting structure, and from the starting structure too where the guess goes far. A few collinear magnetic orders are tried wherever a moment survives, and the relaxation keeps the starting symmetry unless such an order lowers it. All this is at 0 K, for perfectly ordered crystals, without zero-point energy, spin–orbit coupling or a Hubbard U. VASP gives the energies, forces and stresses, and our own optimiser moves the atoms and the cell, with the stress corrected for the finite cutoff."}, "values": {"volume_Å3_per_atom": 9.74, "density_g_per_cm3": 4.32, "formation_energy_eV_per_atom": -2.19, "band_gap_eV": 1.29, "least_direct_gap_eV": 1.29, "magnetic_order": "antiferromagnetic", "net_spin_moment_μB_per_formula_unit": 0.0, "largest_atomic_spin_moment_μB": 2.58}, "structure": {"cell": {"a": 11.594}, "sites": [["Co", "24c", 0.125, 0, 0.25], ["Al", "16a", 0, 0, 0], ["Si", "24d", 0.375, 0, 0.25], ["O", "96h", 0.034, 0.0503, 0.6529]], "relaxed_in": "BEEF-vdW", "starting_structure": "a measured one from the Crystallography Open Database", "before_relaxation": {"space_group": "Ia-3d", "cell": {"a": 11.46}, "sites": [["Co", "24c", 0.125, 0, 0.25], ["Al", "16a", 0, 0, 0], ["Si", "24d", 0.375, 0, 0.25], ["O", "96h", 0.0336, 0.0512, 0.6529]]}}, "measured": ["Measured at an unlisted temperature: a = 11.460 Å (Ross et al., American Mineralogist 81, 61, 1996; COD 9001715). The relaxed volume is 3.5% larger. In the measured cell, the relaxed fractional coordinates put every atom within 0.02 Å of its measured place."], "notes_on_the_results": {"notes": ["Relaxed Co₃Al₂Si₃O₁₂: space group Ia-3d, 80 atoms in the primitive cell, 9.74 Å³ per atom, 4.32 g/cm³", "Neighbours: Co has 8 O (4 at 2.24 and 4 at 2.37 Å). Al has 6 O at 1.91 Å [AlO₆ octahedron]. Si has 4 O at 1.65 Å [SiO₄ tetrahedron, angles 100 to 114°]. O has 1 Si at 1.65 Å, 1 Al at 1.91 Å (Si–O–Al 131°) and 2 Co at 2.24 and 2.37 Å. The shortest Co–Si distance is 2.90 Å, Co–Al 3.24 Å, Al–Si 3.24 Å, Co–Co 3.55 Å and Si–Si 3.55 Å.", "Formation energy: −2.190 eV per atom, from ferromagnetic hcp Co (space group P6_3/mmc), fcc Al (space group Fm-3m), Si (space group Fd-3m) and O₂ molecules.", "Magnetism: antiferromagnetic, with no net moment. Spins are parallel out to 3.55 Å, and opposed in all of the Co–Co pairs at 5.42 Å and in all at 5.80 Å. The moments within atomic spheres, whose radii are about 0.4 of each atom's shortest bond and so grow with it, are Co ±2.58, O ±0.06 μB. A doubled cell would be over our limit of 80 atoms, so spins that are one cell apart were parallel in every start.", "This is the lowest state found from four collinear starts. On the structure relaxed from parallel spins, rougher runs with fewer k-points give the states these energies in meV per Co, by the share of Co–Co pairs that are opposed: this order (none at 3.55 Å and all at 5.42 Å), −3.5; parallel, 0; half at 3.55 Å and half at 5.42 Å, +0.1; no moments, +2110. With the full k-points, and relaxed only where that promised a gain, this state lies 3.5 meV per Co below parallel spins. Relaxing this order promised next to no gain, so its structure is the one to which the parallel start relaxed. In the list, the state at +2110 is a metal.", "Band gap (BEEF-vdW): 1.29 eV, direct, at H."]}, "run_times": {"this_calculation": ["The learned potential PET-OMat, first guess at the structure, which DFT may not use (80 atoms): 12 s on 4 vCPUs (Intel Xeon).", "VASP, BEEF-vdW single point, 7 runs (80 atoms): from 3.4 min (2×2×2 k-mesh, light settings) to 24 min (3×3×3 k-mesh, spin-polarised) on 32 vCPUs, summing to 84 min.", "The learned potential PET-OMat, finite-difference Hessian to precondition DFT's relaxation (80 atoms): 18 s on 4 vCPUs (AMD EPYC).", "VASP, BEEF-vdW relaxation (80 atoms, 2×2×2 k-mesh, spin-polarised, 3 steps): 24 min on 32 vCPUs (AMD EPYC).", "VASP, BEEF-vdW single point with band energies (80 atoms, 3×3×3 k-mesh, bands at 11 k-points, spin-polarised): 35 min on 32 vCPUs (AMD EPYC).", "Together these used 76 vCPU-hours."]}}